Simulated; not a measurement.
{"formula": "Ba6Ge25", "space_group": "P4_132", "property": "a calculation that gave no result", "of": "relaxed structure and ground state", "method": {"name": "r²SCAN", "program": "VASP 6.6.1", "in_general": "The crystal is relaxed with density functional theory in VASP, a plane-wave PAW code, using r²SCAN, a meta-GGA functional, with spin. DFT starts from a learned potential's guess (PET-MAD or PET-OMat) where that lies near the starting structure, and from the starting structure too where the guess goes far. A few collinear magnetic orders are tried wherever a moment survives, and the relaxation keeps the starting symmetry unless such an order lowers it. All this is at 0 K, for perfectly ordered crystals, without zero-point energy, spin–orbit coupling, a Hubbard U or long-range dispersion forces. VASP gives the energies, forces and stresses, and our own optimiser moves the atoms and the cell, with the stress corrected for the finite cutoff."}, "notes": ["Its times may leave out other runs that it had begun."], "structure": {"relaxed_in": null, "starting_structure": "a measured one from the Crystallography Open Database", "before_relaxation": {"space_group": "P4_132", "cell": {"a": 14.556}, "sites": [["Ba", "4a", 0.375, 0.375, 0.375], ["Ba", "8c", 0.0607, 0.0607, 0.0607], ["Ba", "12d", 0.125, 0.1887, 0.4387], ["Ge", "8c", 0.2182, 0.2182, 0.2182], ["Ge", "8c", 0.8249, 0.8249, 0.8249], ["Ge", "12d", 0.125, 0.8309, 0.0809], ["Ge", "24e", 0.0001, 0.2962, 0.0429], ["Ge", "24e", 0.0101, 0.3767, 0.3147], ["Ge", "24e", 0.0834, 0.5847, 0.6468]]}}, "notes_on_the_results": {"notes": ["It was stopped before it finished."]}, "run_times": {"this_calculation": ["The learned potential PET-MAD, first guess at the structure, which DFT may not use (124 atoms): 21 s on 4 vCPUs (AMD EPYC).", "VASP, r²SCAN single point (124 atoms, 4 k-points, spin-polarised, light settings): 1.8 h on 16 vCPUs (AMD EPYC).", "The learned potential PET-OMat, finite-difference Hessian to precondition DFT's relaxation (124 atoms): 26 s on 4 vCPUs (AMD EPYC).", "VASP, r²SCAN relaxation, unfinished (124 atoms, 2×2×2 k-mesh): 5.0 h on 32 vCPUs (AMD EPYC).", "Together these used 189 vCPU-hours."]}}